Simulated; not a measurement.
{"formula": "Bi2Ti3(PO4)6", "space_group": "R3", "property": "orbital make-up of the electronic states", "method": {"name": "r²SCAN, with Löwdin's projections of the states", "program": "our DFT code", "known_error": "In our tests on 61 crystals, our DFT code and VASP agreed within 0.05 eV on a centre and 1 point on a share nine times in ten, but another choice of orbitals often changes a share by 10 to 60% of itself, and typically moves a centre by 0.1 eV, or by 0.3 for an early metal's d and 0.7 for a metal's p."}, "notes": ["Our DFT code projects the states on free atoms' orbitals, made orthogonal by Löwdin's method, and our own script averages over energy, so counts and shares are approximate.", "A shell's centre is the mean energy of the middle 80% of its filled states, over all its element's atoms, and its marks are the means around their 10% and 90% points. Its count includes its share of the bonds, so a formally empty shell has one too.", "What a shell has below the lowest energy that is counted, as in the 2s bands of N, O and F, is left out, so its count can be short.", "Energies are from the valence-band top, and states are counted down to −12 eV, or −17 for Bi 6s. A shell may have gaps between its marks, so its centre is a mean and needn't be a level. Weight in a distant band can pull a mark far out, and the centre too.", "The shares of the highest filled and the lowest empty state are means over any states that are degenerate with them. Those within 0.3 eV can differ, since a flatter band nearby can outweigh that state.", "The rest of the states lies in shells that aren't named, such as most elements' outer s, or in no orbital, as between the atoms. Most metals' empty p shells aren't projected on, so their neighbours' counts and shares take in part of that weight.", "These states are calculated without spin–orbit coupling, which would split Bi 6p."], "structure": {"cell": {"a": 8.387, "c": 22.647}, "sites": [["Bi", "3a", 0, 0, -0.0007], ["Bi", "3a", 0, 0, 0.4687], ["Ti", "3a", 0, 0, 0.1552], ["Ti", "3a", 0, 0, 0.6375], ["Ti", "3a", 0, 0, 0.838], ["P", "9b", -0.0013, 0.3528, 0.5791], ["P", "9b", 0.0187, 0.7263, 0.742], ["O", "9b", 0.0073, 0.4535, 0.635], ["O", "9b", 0.0215, 0.8372, 0.0811], ["O", "9b", 0.0454, 0.826, 0.6832], ["O", "9b", 0.078, 0.8665, 0.7912], ["O", "9b", 0.0863, 0.8489, 0.4156], ["O", "9b", 0.1544, 0.4741, 0.8646], ["O", "9b", 0.1852, 0.46, 0.2531], ["O", "9b", 0.1926, 0.4471, 0.5516]], "relaxed_in": "r²SCAN", "starting_structure": "a calculated one from the Alexandria database"}, "values": {"filled_shells": {"Bi 6s": {"electrons_per_atom": 1.8, "centre_eV": -8.19, "lower_mark_eV": -10.6, "upper_mark_eV": -1.4}, "Bi 6p": {"electrons_per_atom": 1.2, "centre_eV": -4.09, "lower_mark_eV": -6.7, "upper_mark_eV": -1.5}, "Ti 3d": {"electrons_per_atom": 1.9, "centre_eV": -3.93, "lower_mark_eV": -7.2, "upper_mark_eV": -1.2}, "P 3p": {"electrons_per_atom": 1.0, "centre_eV": -5.09, "lower_mark_eV": -6.4, "upper_mark_eV": -2.3}, "O 2p": {"electrons_per_atom": 5.0, "centre_eV": -2.86, "lower_mark_eV": -6.5, "upper_mark_eV": -0.5}}, "shares_within_0.3_eV_of_the_valence_band_top_percent": {"O 2p": 94, "Bi 6s": 2, "Ti 3d": 1, "Bi 6p": 1, "P 3p": 1, "the rest": 2}, "shares_within_0.3_eV_of_the_conduction_band_bottom_percent": {"Ti 3d": 80, "O 2p": 14, "P 3p": 2, "Bi 6p": 1, "the rest": 3}, "shares_of_the_highest_filled_state_percent": {"O 2p": 91, "Bi 6s": 6, "Ti 3d": 1, "P 3p": 1, "the rest": 2}, "shares_of_the_lowest_empty_state_percent": {"Ti 3d": 80, "O 2p": 13, "Bi 6p": 2, "P 3p": 2, "the rest": 3}}, "ground_state": {"method": "r²SCAN", "program": "our DFT code", "energy_above_hull_meV_per_atom": 66, "magnetic_order": "none"}, "notes_on_the_results": {"notes": ["The remaining notes are on the crystal's structure and ground state.", "Without spin–orbit coupling, a wide gap in r²SCAN of an oxide of Bi is typically within about 10% of the measured edge of absorption."]}, "run_times": {"this_property": ["Our DFT code, r²SCAN single point with density of states (35 atoms, 4×4×4 k-mesh, 8×8×8 k-mesh for the density of states): 2.5 min on 16 vCPUs (Intel Xeon)."]}}